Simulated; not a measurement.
{"series": "The Cu–Al system", "what_changes": "the share of Al, and with it the structure", "about": "These values are gathered from the members' own records, and the series may have further members that aren't given here. A pair of members is compared in the methods that have both. The methods disagree on it if two put it in opposite orders, each by more than any stated margin, and it's otherwise too close to tell if one is within that margin. Signs are counted likewise. A percentage is null where the mean size is within the margin. Agreement between methods doesn't show that they're right.", "quantities": [{"quantity": "the mean ρλ at 295 K, in 1e-16 Ω m²", "methods_and_checks": ["Plane-wave PAW DFT in our DFT code, on perfect crystals, each at its functional's own 0 K lattice."], "members": [{"member": "Cu (fcc), as the reference", "r²SCAN": 6.57, "PBEsol": 6.52, "RPBE": 6.92, "r²SCAN with spin–orbit coupling": 6.58, "LAK": 6.59, "TASK": 6.57, "HSE06": 6.58, "r²SCAN in VASP": 6.57}, {"member": "Cu3Al (space group Pmmn)", "note": "In HSE06 the program warned of a possible lower state, with a gap or unpaired spins, though true metals can get that warning too. A search of the primitive cell found none.", "r²SCAN": 7.69, "PBEsol": 7.6, "RPBE": 7.76, "r²SCAN with spin–orbit coupling": 7.7, "LAK": 7.81, "TASK": 7.77, "HSE06": 7.64}, {"member": "CuAl (space group C2/m)", "note": "In HSE06 the program warned of a possible lower state, with a gap or unpaired spins, though true metals can get that warning too. A search of the primitive cell found none.", "r²SCAN": 12.2, "PBEsol": 12.0, "RPBE": 12.3, "r²SCAN with spin–orbit coupling": 12.3, "LAK": 12.3, "TASK": 12.5, "HSE06": 12.2}, {"member": "Cu2Al3 (D513)", "r²SCAN": 13.9, "PBEsol": 13.2, "RPBE": 12.6, "r²SCAN with spin–orbit coupling": 14.0, "LAK": 14.0, "TASK": 14.4, "HSE06": 13.7}, {"member": "CuAl2 (θ phase)", "note": "In HSE06 the program warned of a possible lower state, with a gap or unpaired spins, though true metals can get that warning too. A search of the primitive cell found none.", "r²SCAN": 7.81, "PBEsol": 7.54, "RPBE": 7.59, "r²SCAN with spin–orbit coupling": 7.82, "LAK": 7.97, "TASK": 8.4, "HSE06": 7.7}], "agreement": {"margin": 0.05, "PBEsol against r²SCAN": {"on_each_member's_sign": {"agree": 5, "disagree": 0}, "on_each_pair's_order": {"agree": 9, "disagree": 1}, "mean_difference": -0.262, "mean_absolute_difference_as_percent_of_the_mean_size": 2.7, "mean_absolute_difference_in_changes_between_members_as_percent_of_their_mean_size": 7.7}, "RPBE against r²SCAN": {"on_each_member's_sign": {"agree": 5, "disagree": 0}, "on_each_pair's_order": {"agree": 9, "disagree": 1}, "mean_difference": -0.2, "mean_absolute_difference_as_percent_of_the_mean_size": 4.2, "mean_absolute_difference_in_changes_between_members_as_percent_of_their_mean_size": 18.9}, "r²SCAN with spin–orbit coupling against r²SCAN": {"on_each_member's_sign": {"agree": 5, "disagree": 0}, "on_each_pair's_order": {"agree": 10, "disagree": 0}, "mean_difference": 0.046, "mean_absolute_difference_as_percent_of_the_mean_size": 0.5, "mean_absolute_difference_in_changes_between_members_as_percent_of_their_mean_size": 1.4}, "LAK against r²SCAN": {"on_each_member's_sign": {"agree": 5, "disagree": 0}, "on_each_pair's_order": {"agree": 10, "disagree": 0}, "mean_difference": 0.1, "mean_absolute_difference_as_percent_of_the_mean_size": 1.0, "mean_absolute_difference_in_changes_between_members_as_percent_of_their_mean_size": 1.6}, "TASK against r²SCAN": {"on_each_member's_sign": {"agree": 5, "disagree": 0}, "on_each_pair's_order": {"agree": 10, "disagree": 0}, "mean_difference": 0.294, "mean_absolute_difference_as_percent_of_the_mean_size": 3.1, "mean_absolute_difference_in_changes_between_members_as_percent_of_their_mean_size": 8.3}, "HSE06 against r²SCAN": {"on_each_member's_sign": {"agree": 5, "disagree": 0}, "on_each_pair's_order": {"agree": 10, "disagree": 0}, "mean_difference": -0.07, "mean_absolute_difference_as_percent_of_the_mean_size": 0.8, "mean_absolute_difference_in_changes_between_members_as_percent_of_their_mean_size": 2.8}}}, {"quantity": "the bulk's mean phonon-limited resistivity at 295 K, in µΩ cm", "methods_and_checks": [{"for": ["Cu (fcc), as the reference"], "about": "Plane-wave PAW DFT in our DFT code, on perfect crystals, each at its functional's own 0 K lattice. The linearised Boltzmann equation was solved with harmonic phonons and their couplings from density-functional perturbation theory. It leaves out thermal expansion, anharmonicity, defects, and scattering by other electrons or by spins. A mean resistivity is that of the mean conductivity. A mean free path is the Fermi surface's ρλ over the resistivity, unless it's weighted by the current. This method passed its lab check on elemental metals. At room temperature the main method differed from the measured phonon-limited resistivities of 7 nonmagnetic cubic metals by 8% on average (6 too low), and gave no value for one hexagonal one. In the one magnet, whose scattering by spins it leaves out, it was 55% too low. It differed from less certain values for Ru by 13% on average (all too low)."}, {"for": ["Cu3Al (space group Pmmn)", "CuAl (space group C2/m)", "Cu2Al3 (D513)", "CuAl2 (θ phase)"], "about": "Plane-wave PAW DFT in our DFT code, on perfect crystals, each at its functional's own 0 K lattice. The linearised Boltzmann equation was solved with harmonic phonons and their couplings from density-functional perturbation theory. It leaves out thermal expansion, anharmonicity, defects, and scattering by other electrons or by spins. A mean resistivity is that of the mean conductivity. A mean free path is the Fermi surface's ρλ over the resistivity, unless it's weighted by the current. This method missed its lab check. At room temperature the main method differed from the measured phonon-limited resistivities of 10 compounds by a factor of 1.6 on average (7 too low). Studies of one compound can differ by 70%. It differed from 16 less certain values, most of which include defects' resistance, by a factor of 1.9 on average (15 too low)."}], "members": [{"member": "Cu (fcc), as the reference", "r²SCAN": 1.66, "PBEsol": 1.62, "RPBE": 1.87}, {"member": "Cu3Al (space group Pmmn)", "r²SCAN": 4.44, "PBEsol": 4.44, "RPBE": 4.91}, {"member": "CuAl (space group C2/m)", "r²SCAN": 4.69, "PBEsol": 4.62, "RPBE": 5.38}, {"member": "Cu2Al3 (D513)", "r²SCAN": 6.52, "PBEsol": 7.24, "RPBE": 8.67}, {"member": "CuAl2 (θ phase)", "r²SCAN": 5.43, "PBEsol": 5.01, "RPBE": 5.55}], "agreement": {"margin": 0.05, "PBEsol against r²SCAN": {"on_each_member's_sign": {"agree": 5, "disagree": 0}, "on_each_pair's_order": {"agree": 10, "disagree": 0}, "mean_difference": 0.038, "mean_absolute_difference_as_percent_of_the_mean_size": 5.5, "mean_absolute_difference_in_changes_between_members_as_percent_of_their_mean_size": 21.9}, "RPBE against r²SCAN": {"on_each_member's_sign": {"agree": 5, "disagree": 0}, "on_each_pair's_order": {"agree": 10, "disagree": 0}, "mean_difference": 0.728, "mean_absolute_difference_as_percent_of_the_mean_size": 16.0, "mean_absolute_difference_in_changes_between_members_as_percent_of_their_mean_size": 42.4}}}, {"quantity": "the mean resistivity of a 10 nm square line with diffuse walls at 295 K, in µΩ cm", "methods_and_checks": ["Plane-wave PAW DFT in our DFT code, on perfect crystals, each at its functional's own 0 K lattice. Each film or square line is a flawless single crystal at 295 K, with the bulk's bands, and with walls that are assumed to scatter every electron diffusely. Grain boundaries, liners, surface states and confinement are left out, so the narrowest widths only show that model's limit. It's solved in the relaxation-time approximation, in which each state takes the transport time of the nearest patch of the Fermi surface in the bulk's full Boltzmann solution for scattering by phonons. A mean is over 192 evenly spread orientations, as for long grains in series. This model passed its lab check on elemental metals' films. With diffuse faces the main method differed from 16 measured rises in resistivity of thin single-crystal films, of 6 elemental metals and nearly all from one laboratory, by 39% on average (12 too low), where our limit for passing is 50%, and gave about half of the one magnet's. It differed from 12 less certain values by a factor of 1.5 on average. An earlier study of this model missed a stricter limit on more films. Lines are unchecked. No compound has a firm check."], "members": [{"member": "Cu (fcc), as the reference", "r²SCAN": 8.12, "PBEsol": 8.03, "RPBE": 8.68}, {"member": "Cu3Al (space group Pmmn)", "r²SCAN": 12.4, "PBEsol": 12.3, "RPBE": 12.8}, {"member": "CuAl (space group C2/m)", "r²SCAN": 17.6, "PBEsol": 17.3, "RPBE": 18.4}, {"member": "Cu2Al3 (D513)", "r²SCAN": 20.5, "PBEsol": 20.6, "RPBE": 21.4}, {"member": "CuAl2 (θ phase)", "r²SCAN": 13.3, "PBEsol": 12.6, "RPBE": 13.1}], "agreement": {"margin": 0.2, "PBEsol against r²SCAN": {"on_each_member's_sign": {"agree": 5, "disagree": 0}, "on_each_pair's_order": {"agree": 10, "disagree": 0}, "mean_difference": -0.218, "mean_absolute_difference_as_percent_of_the_mean_size": 1.8, "mean_absolute_difference_in_changes_between_members_as_percent_of_their_mean_size": 6.0}, "RPBE against r²SCAN": {"on_each_member's_sign": {"agree": 5, "disagree": 0}, "on_each_pair's_order": {"agree": 10, "disagree": 0}, "mean_difference": 0.492, "mean_absolute_difference_as_percent_of_the_mean_size": 4.0, "mean_absolute_difference_in_changes_between_members_as_percent_of_their_mean_size": 8.7}}}]}